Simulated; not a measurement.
{"formula": "Ca2LaGe4", "space_group": "Immm", "property": "Bader charges", "method": {"name": "r²SCAN, with Bader's analysis of the density", "program": "our DFT code", "known_error": "In our tests on over 100 crystals, our DFT code's and VASP's mean charges of an element differed by 0.01 e in the median, and by about 0.3 e at most, in perchlorates, where our DFT code's match a calculation with all the electrons."}, "notes": ["Sites are numbered by element in the order of the structure's list, and are given only where an element's atoms differ by 0.05 e or more.", "A Bader charge is not an oxidation state: in a salt it's usually smaller, and in an alloy it also counts how the atoms share the space.", "Our own script averages the atoms' charges, and gives any maximum of the density on a bond between two like atoms of a non-metal or metalloid to those atoms.", "Electrons between the atoms, as in an electride, count as an atom's unless the density has a maximum there."], "values": {"mean_charges_e": {"Ca": 1.34, "La": 1.41, "Ge": -1.02}, "charges_of_unlike_sites_e": {"Ge1": -1.18, "Ge2": -0.86}, "mean_basin_volumes_Å3": {"Ca": 14.9, "La": 24.3, "Ge": 28.8}}, "structure": {"cell": {"a": 4.041, "b": 4.512, "c": 18.556}, "sites": [["Ca", "4i", 0, 0, 0.1825], ["La", "2b", 0, 0.5, 0.5], ["Ge", "4i", 0, 0, 0.3481], ["Ge", "4j", 0.5, 0, 0.4307]], "relaxed_in": "r²SCAN", "starting_structure": "a calculated one from the Alexandria database"}, "ground_state": {"method": "r²SCAN", "program": "our DFT code", "energy_above_hull_meV_per_atom": 36, "magnetic_order": "none"}, "run_times": {"this_property": ["Our DFT code, r²SCAN single point with Bader charges (7 atoms, 512 k-points): 29 s on 4 vCPUs (AMD EPYC)."]}}